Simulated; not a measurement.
{"formula": "ZnVP2O7", "space_group": "P2_1/c", "property": "effective masses", "method": {"name": "r²SCAN+U without spin–orbit coupling or phonons, as the bare bands' conductivity masses, averaged over each edge's carriers at 300 K", "program": "The DFT code and BoltzTraP2 26.3.1"}, "notes": ["A carrier's mass is the harmonic mean over directions.", "The distance to the next band is the least at one k-point, among the states within 0.1 eV of the edge.", "The moments are held in their order, which a real crystal may have lost at 300 K. Another order, even of nearly the same energy, can halve or double a heavy mass.", "Values are capped at 50 mₑ. A heavier mass is only rough, and the interpolation's noise can make it far too light.", "These masses can depend strongly on the U, and with the same U two codes differed by a quarter in one of our tests. Real carriers in such a crystal may hop as small polarons, which are left out.", "The remaining notes are on the crystal's structure and ground state.", "In our tests on oxides, the gap in r²SCAN with a U missed measured ones by 0.5 eV on average, and was about as often too wide as too narrow.", "r²SCAN+U can choose the wrong magnetic order, or give one to a crystal that really has none."], "caution": "Some of these results are doubtful; see the notes after them.", "structure": {"cell": {"a": 7.031, "b": 8.447, "c": 9.036, "beta": 113}, "sites": [["Zn", "4e", 0.1949, 0.0562, 0.3122], ["V", "4e", 0.2654, 0.0747, 0.8938], ["P", "4e", 0.0312, 0.7199, 0.9679], ["P", "4e", 0.4359, 0.7305, 0.2533], ["O", "4e", 0.0177, 0.0896, 0.6584], ["O", "4e", 0.0507, 0.6171, 0.402], ["O", "4e", 0.1226, 0.2244, 0.4508], ["O", "4e", 0.2487, 0.666, 0.0965], ["O", "4e", 0.3833, 0.2371, 0.3009], ["O", "4e", 0.3798, 0.612, 0.801], ["O", "4e", 0.4719, 0.6009, 0.3784]], "relaxed_in": "r²SCAN+U (U = 1 eV on V)", "starting_structure": "a calculated one from the Materials Project"}, "values": {"electron_mass_mₑ": 0.54, "electron_masses_by_direction_mₑ": {"at 13° from [10−1]": 0.49, "along b": 0.51, "at 3° from [101]": 0.63}, "electron_density_of_states_mass_mₑ": 0.53, "effective_density_of_conduction_states_at_300_K_per_cm3": 9.7e+18, "conduction_bottom_at": "Γ", "distance_to_the_next_conduction_band_of_its_spin_eV": 1.23, "hole_mass_mₑ": "over 50", "hole_masses_by_direction_mₑ": {"at 3° from a": "over 50", "along b": "over 50", "at 3° from the normal to the ab plane": "over 50"}, "hole_density_of_states_mass_mₑ": 32, "effective_density_of_valence_states_at_300_K_per_cm3": 4.6e+21, "valence_top_at": "Γ", "distance_to_the_next_valence_band_of_its_spin_eV": 0.0}, "ground_state": {"method": "r²SCAN+U", "program": "dft", "energy_above_hull_meV_per_atom": 14, "magnetic_order": "antiferromagnetic"}, "notes_on_the_results": {"notes": ["Holes, whose edge lies at Γ: 59 mₑ at 3° from a, 160 along b and 630 at 3° from the normal to the ab plane, with a harmonic mean of 120. Their density-of-states mass, with all bands and valleys, is 32.0 mₑ. At the edge's own wavevector, the next band of its spin lies 0.01 eV lower. Among the states within 0.1 eV of the edge, that vertical distance falls to zero.", "The remaining notes are on the crystal's structure and ground state.", "Learned potentials relaxed some other structures of this formula and put them higher, and DFT didn't calculate them, so one may still be lower."], "on_the_method": {"known_error": "We have no test on magnets or on bands as narrow as its holes', whose masses depend strongly on the functional and the U, and whose real carriers often hop as small polarons."}}, "run_times": {"this_property": ["r²SCAN+U single point with band energies, 5 runs (44 atoms, 72 k-points, spin-polarised): from 1.7 min (bands at 40 k-points) to 7.9 min (bands at 320 k-points) on 16 vCPUs (AMD EPYC), summing to 23 min.", "BoltzTraP2, band interpolation and Boltzmann transport (44 atoms, 14 bands, 251 irreducible k-points): 5 s on 4 vCPUs (AMD EPYC).", "Together these used 6.1 vCPU-hours."]}}